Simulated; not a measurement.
{"formula": "Ru4Al3B2", "space_group": "P4/mmm", "property": "a calculation that gave no result", "of": {"calculation": "a search for hops in a learned potential", "settings": {"ion": "Ru", "by": "interstitial"}}, "method": {"name": "a search for hops in a learned potential, for the crystal as relaxed in r²SCAN", "program": "UPET 0.3.1, and the DFT code"}, "structure": {"cell": {"a": 8.484, "c": 2.926}, "sites": [["Ru", "4j", 0.3239, 0.3239, 0], ["Ru", "4l", 0.2551, 0, 0], ["Al", "1b", 0, 0, 0.5], ["Al", "1d", 0.5, 0.5, 0.5], ["Al", "4o", 0.1536, 0.5, 0.5], ["B", "4k", 0.1942, 0.1942, 0.5]], "relaxed_in": "r²SCAN", "starting_structure": "a calculated one from the Materials Project"}, "ground_state": {"method": "r²SCAN", "program": "dft", "energy_above_hull_meV_per_atom": 0, "magnetic_order": "none"}, "notes_on_the_results": {"notes": ["No barrier is given for interstitial Ru, since the search in the learned potential failed to reach the saddle of a hop that may decide the barrier, and a second search, in PET-OMat, gave no sound path either. So DFT had no sound path to calculate. The search ran in the learned potential PET-MAD, in a supercell of 72 atoms that repeats every 10.3 Å, with the crystal's lattice held. The interstitial and its saddles were then relaxed again in a cell of 288 atoms (16.8 Å), whose energies are given. The interstitial is at (0.00, 0.50, 0.00), with 4 Al at 2.28 Å and 2 Ru at 2.40 Å. Energies are counted from the interstitial's lowest form. The lowest hops are one of 2.93 Å along c, with its saddle at 3.33 eV in the smaller cell; one in which 2 atoms move, but not in step, by 5.58 and 2.07 Å, at 3.40 eV in the smaller cell; one in which 2 atoms move together, by 3.12 and 3.12 Å, at 3.74 eV in the smaller cell. A saddle that is given only for the smaller cell couldn't be followed into the larger. Of 7 candidate hops, 3 were followed to a saddle. As the potential relaxes them, without DFT, the hops that it followed to a saddle cross the crystal along c at 3.33 eV, which is at best an upper limit. That figure doesn't count as a value. Halfway along, and roughly relaxed by the potential in the smaller cell, one hop whose saddle wasn't reached lies at 1.25 eV. The search broke down there, so that is no result. Its band had its highest image at 3.75 eV when given up, which is no result either. The search was then repeated with PET-OMat as the potential. As the potential relaxes them, without DFT, the hops that it followed to a saddle cross the crystal along c at 3.00 eV, which is at best an upper limit. That figure doesn't count as a value. Halfway along, and roughly relaxed by the potential in the smaller cell, one hop whose saddle wasn't reached lies at 3.09 eV. The search broke down there, so that is no result. Its band had its highest image at 4.31 eV when given up, which is no result either. Every barrier, place, length and energy here, but the perfect crystal's, comes from structures that the learned potential relaxed and DFT didn't. Fixed settings of the search for hops, unless a run says otherwise: BFGS relaxes the defect's forms to 0.015 eV/Å or for 150 steps, whichever comes first. Each hop is first relaxed halfway along, in up to 5 of the roomiest ways past the atoms in between. Only hops that may bear on a barrier, and a few more, get a band, by one of those ways. Another way gets one only if its middle lies below that band's top, so a lower way can be missed. A band starts with 5 to 9 images between its ends, and has springs of 1 eV/Å² and the improved tangent. FIRE moves it to 0.3 eV/Å or for 25 steps, and then, with its top image climbing and looser limits for the others, to 0.04 eV/Å or for 80 steps. A band that passes a resting place is split there. A top image that hasn't settled is then moved on its own, by BFGS. A hop is given up if its ends relax to other places, if over 0.12 eV/Å is left on its top image, or if an atom jumps over 2.2 Å between images. In a larger cell BFGS relaxes each form and saddle to 0.01 eV/Å or for 110 steps, with a saddle kept from moving along its unstable mode, or along its band if none is found. It counts as lost there if its fastest atom's distance to one of its 4 nearest neighbours changes by over 0.3 Å. Any band still running 120 minutes into the search is stopped, and so is any relaxation at 180 minutes. Fixed settings of the denser bands in PET-MAD: up to 12 hops that still have no saddle, and may decide the easiest path or the barrier that was asked for, get such bands from two starts, and keep the lower. Those have 7 to 35 images between their ends, whatever number the run has set, and springs of 5 eV/Å². FIRE moves them whole for up to 250 steps, and only then do their top images climb, by BFGS. They are given up 220 minutes into the search, and in this potential the search's other two limits on time are 180 minutes longer than usual. Within one search, any second potential only recalculates the energies, with no atom moved, and its figures aren't given here."]}, "run_times": {"this_calculation": ["The learned potential PET-MAD, relaxations and nudged elastic bands for an interstitial's hops, then single points of the smaller cell in PET-OMat (73 atoms, at least 3 paths, minima and saddles relaxed again with 289 atoms): 4.7 h on 16 vCPUs (AMD EPYC).", "The learned potential PET-OMat, relaxations and nudged elastic bands for an interstitial's hops, then single points of the smaller cell in PET-MAD (73 atoms, at least 5 paths, minima and saddles relaxed again with 289 atoms): 4.1 h on 16 vCPUs (AMD EPYC).", "Together these used 141 vCPU-hours."]}}